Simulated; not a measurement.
{"formula": "C11H19NO8", "space_group": "P2_1", "property": "relaxed structure and formation energy", "method": {"name": "r²SCAN+rVV10", "program": "dft", "known_error": "On molecular and organic crystals with hydrogen in our tests, none with a Hubbard U, it put 14 formation energies 0.1 eV per atom below their measured enthalpies, and made volumes 5% too small, on average. Its competing phases and elements may have used any of our builds. Put on one zero, their energies agreed within 0.13 meV per atom in nine of ten, but about one magnetic run in fifty ended in another state."}, "notes": ["The hull is built from a list of measured and predicted phases of these elements, in the same method. Most of those were relaxed by a learned potential and then loosely by DFT, which in a few left the potential's cell as it was.", "The formation energy leaves out zero-point energy, which matters with so much hydrogen.", "The cohesive energy is relative to free atoms, and not to free molecules.", "An organic compound can lie far above the hull and still keep, since its bonds change only over high barriers.", "The groups are judged by their atoms' distances, and leave out bonds to metals.", "A label such as C1 counts that element's sites, in the structure's order.", "The formation energy is relative to graphite, H₂ molecules, O₂ molecules and N₂ molecules.", "Our list of phases has no other structure of this formula, so none was compared.", "In a crystal of molecules, the gap in r²SCAN+rVV10 was typically 35 to 45% narrower than by G₀W₀ in our tests."], "values": {"formation_energy_eV_per_atom": -0.497, "energy_above_hull_meV_per_atom": 199, "cohesive_energy_eV_per_atom": 4.52, "band_gap_eV": 3.76, "gap_is_direct": false, "least_direct_gap_eV": 3.78, "density_g_per_cm3": 1.52, "volume_Å3_per_atom": 8.23, "magnetic_order": "none", "covalent_groups_of_non_metals_per_formula_unit": {"C6H8O6": 1, "C5H11NO2": 1}, "dimensions_of_bonding": 0, "is_polar": true, "nearest_neighbours_Å": {"H–O": 0.98, "C–H": 1.08, "C–O": 1.22, "C–N": 1.5}, "neighbours": {"C1 and C3": "1 O at 1.32 to 1.34 Å and 2 C at 1.36 to 1.49 Å", "C2, C7 and C9": "3 H at 1.08 to 1.09 Å and 1 N at 1.50 Å", "C4 and C6": "1 H at 1.09 to 1.10 Å, 1 O at 1.41 to 1.44 Å and 2 C at 1.49 to 1.54 Å", "C5 and C11": "2 O at 1.22 to 1.36 Å and 1 C at 1.44 to 1.53 Å", "C8": "2 H at 1.09 Å (108° apart), 1 N at 1.50 Å and 1 C at 1.53 Å (N–C–C 118°)", "C10": "2 H at 1.10 Å (108° apart), 1 O at 1.41 Å and 1 C at 1.52 Å (O–C–C 111°)", "H1, H2, H3, H4, H5, H6, H7, H8, H10, H12, H14, H15, H16, H17 and H19": "1 C at 1.08 to 1.10 Å", "H9, H11 and H13": "1 O at 0.99 to 1.01 Å, facing 1 O at 1.59 to 1.73 Å (O–H···O 158 to 172°)", "H18": "1 O at 0.98 Å, facing 1 O at 1.76 Å (O–H···O 169°)", "O1, O2, O3 and O6": "1 H at 0.98 to 1.01 Å and 1 C at 1.32 to 1.41 Å", "O4": "2 C at 1.36 and 1.44 Å (108° apart)", "O5, O7 and O8": "1 C at 1.22 to 1.26 Å", "N": "4 C at 1.50 Å"}, "lowest_mixture_of_other_formulas": [{"formula": "H2O", "space_group": "R-3", "share_of_atoms": 0.538, "formation_energy_eV_per_atom": -1.067, "structure_is_from": "the Materials Project"}, {"formula": "C", "share_of_atoms": 0.282}, {"formula": "NH3·H2O", "space_group": "Pbca", "share_of_atoms": 0.179, "formation_energy_eV_per_atom": -0.675}], "energy_above_that_mixture_meV_per_atom": 199}, "structure": {"cell": {"a": 7.236, "b": 8.884, "c": 10.034, "beta": 95.68}, "sites": [["C", "2a", 0.006, 0, 0.218], ["C", "2a", 0.0373, 0.4274, 0.3498], ["C", "2a", 0.0516, 0.8884, 0.135], ["C", "2a", 0.1179, 0.3456, 0.9542], ["C", "2a", 0.183, 0.5437, 0.8236], ["C", "2a", 0.1901, 0.1898, 0.9163], ["C", "2a", 0.2, 0.6445, 0.4508], ["C", "2a", 0.2874, 0.3856, 0.5224], ["C", "2a", 0.3535, 0.4781, 0.299], ["C", "2a", 0.3725, 0.1464, 0.9946], ["C", "2a", 0.4703, 0.4241, 0.6042], ["H", "2a", 0.0125, 0.9979, 0.7345], ["H", "2a", 0.0522, 0.3105, 0.3208], ["H", "2a", 0.0582, 0.9379, 0.5734], ["H", "2a", 0.0817, 0.1093, 0.9376], ["H", "2a", 0.0986, 0.3471, 0.061], ["H", "2a", 0.1061, 0.6435, 0.5289], ["H", "2a", 0.141, 0.7081, 0.3641], ["H", "2a", 0.1771, 0.3845, 0.5891], ["H", "2a", 0.2284, 0.0396, 0.3466], ["H", "2a", 0.2994, 0.2717, 0.4828], ["H", "2a", 0.3108, 0.8408, 0.1954], ["H", "2a", 0.2984, 0.5513, 0.2174], ["H", "2a", 0.3222, 0.2383, 0.7598], ["H", "2a", 0.3348, 0.6878, 0.4891], ["H", "2a", 0.3585, 0.3622, 0.2639], ["H", "2a", 0.4077, 0.0326, 0.9626], ["H", "2a", 0.4892, 0.5174, 0.3404], ["H", "2a", 0.4836, 0.1423, 0.1766], ["H", "2a", 0.4816, 0.2233, 0.9675], ["O", "2a", 0.0938, 0.0662, 0.3268], ["O", "2a", 0.2044, 0.8085, 0.1286], ["O", "2a", 0.2103, 0.1819, 0.7782], ["O", "2a", 0.2537, 0.4579, 0.9289], ["O", "2a", 0.2758, 0.641, 0.7754], ["O", "2a", 0.3564, 0.1515, 0.1338], ["O", "2a", 0.4257, 0.0245, 0.4324], ["O", "2a", 0.503, 0.341, 0.706], ["N", "2a", 0.2233, 0.4854, 0.4062]], "relaxed_in": "r²SCAN+rVV10", "before_relaxation": {"source": "a measured one from the Crystallography Open Database", "space_group": "P2_1", "cell": {"a": 7.217, "b": 9.112, "c": 10.412, "beta": 96.48}, "sites": [["C", "2a", 0.0102, 0, 0.222], ["C", "2a", 0.0247, 0.4238, 0.3525], ["C", "2a", 0.0527, 0.8899, 0.1448], ["C", "2a", 0.1162, 0.3499, 0.9447], ["C", "2a", 0.1799, 0.5443, 0.8188], ["C", "2a", 0.1908, 0.1978, 0.9152], ["C", "2a", 0.1911, 0.6352, 0.4507], ["C", "2a", 0.2805, 0.3814, 0.5187], ["C", "2a", 0.3412, 0.4745, 0.3025], ["C", "2a", 0.375, 0.1604, 0.9929], ["C", "2a", 0.465, 0.4194, 0.5984], ["H", "2a", 0.02, 0.9821, 0.723], ["H", "2a", 0.041, 0.3221, 0.327], ["H", "2a", 0.053, 0.9291, 0.581], ["H", "2a", 0.098, 0.1291, 0.938], ["H", "2a", 0.098, 0.3501, 0.038], ["H", "2a", 0.105, 0.6341, 0.523], ["H", "2a", 0.141, 0.6961, 0.38], ["H", "2a", 0.185, 0.3821, 0.575], ["H", "2a", 0.2109, 0.0371, 0.3387], ["H", "2a", 0.289, 0.2851, 0.485], ["H", "2a", 0.291, 0.8381, 0.198], ["H", "2a", 0.294, 0.5451, 0.236], ["H", "2a", 0.3051, 0.2277, 0.7644], ["H", "2a", 0.316, 0.6751, 0.475], ["H", "2a", 0.351, 0.3761, 0.276], ["H", "2a", 0.417, 0.0651, 0.968], ["H", "2a", 0.461, 0.5141, 0.337], ["H", "2a", 0.465, 0.1521, 0.171], ["H", "2a", 0.478, 0.2361, 0.973], ["O", "2a", 0.1004, 0.0673, 0.3268], ["O", "2a", 0.2054, 0.8084, 0.14], ["O", "2a", 0.2089, 0.1833, 0.7815], ["O", "2a", 0.2529, 0.4602, 0.9201], ["O", "2a", 0.271, 0.6399, 0.7741], ["O", "2a", 0.3559, 0.1693, 0.1271], ["O", "2a", 0.4318, 0.0159, 0.4375], ["O", "2a", 0.4977, 0.3397, 0.6974], ["N", "2a", 0.213, 0.4795, 0.4071]]}}, "measured": ["Measured at 100 K: a = 7.217 Å, b = 9.112 Å, c = 10.412 Å and β = 96.48° (Kavuru et al., Crystal Growth & Design, 2010; COD 4501794). The relaxed volume is 5.7% smaller. In the measured cell, the relaxed fractional coordinates put every atom but H within 0.18 Å of its measured place, and every H within 0.31 Å. A measured place of H is often rough, above all where it was found with X-rays, which hardly see H and put it too near the atom that it is bonded to."], "notes_on_the_results": {"notes": ["DFT reaches this structure both by itself and after a learned potential has taken the relaxation's first steps. No distortion of lower symmetry was looked for, except any that an order of spins or orbitals brings, so the crystal may be unstable against one.", "Its volume ends 6% smaller than in the measured structure from which it began. The calculation leaves out thermal and zero-point expansion.", "The strongest bonds, judged by their lengths, form separate C₆H₈O₆ and C₅H₁₁O₂N groups, and the shortest contact between those is H–O at 1.59 Å. Between atoms other than H it is O–O at 2.55 Å.", "No moments survive from a start with parallel spins.", "The band gap is indirect, from the zone-boundary point k = (0.5, 0, 0) to Γ. The least direct gap lies at Γ. Here k is in the reciprocal axes of the conventional cell."]}, "run_times": {"relaxation_and_ground_state": ["The learned potential PET-MAD, first guess at the structure, which DFT may not use (78 atoms): 34 s on 4 vCPUs (Intel Xeon).", "r²SCAN+rVV10 single point, 2 runs (78 atoms, 16 k-points, spin-polarised): 40 to 46 s each on 16 vCPUs (Intel Xeon).", "r²SCAN+rVV10 relaxation, 5 runs (78 atoms): from 16 s (16 k-points, 2 steps) to 70 s (60 k-points, 2 steps) on 16 vCPUs (Intel Xeon), summing to 4.1 min.", "r²SCAN+rVV10 single point with band energies, 2 runs (78 atoms, 16 k-points): 22 s (bands at 20 k-points) and 96 s (bands at 69 k-points) on 16 vCPUs.", "Together these used 2.0 vCPU-hours."]}}